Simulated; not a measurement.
{"formula": "Y3Au2Ge4", "space_group": "C2/m", "property": "electric field gradients and quadrupole couplings", "method": {"name": "r²SCAN", "program": "dft", "known_error": "These runs use's own PAW data, which differ from the ground state's."}, "notes": ["The gradients are for atoms at rest. Vzz is the tensor's principal value of largest size. A coupling is the size of eQVzz/h, for the isotope's tabulated quadrupole moment Q (Stone, IAEA, INDC(NDS)-0833, 2021). A site's number counts its element's sites in the structure's order.", "Spin–orbit coupling is left out, which can move the gradients at and beside Au. In our tests it moved some heavy elements' by next to nothing, and Bi's in Bi₂Se₃ by over half."], "caution": "Some of these results are doubtful; see the notes after them.", "structure": {"cell": {"a": 10.848, "b": 4.352, "c": 8.329, "beta": 102.44}, "sites": [["Y", "2a", 0, 0, 0], ["Y", "4i", 0.335, 0, 0.3307], ["Au", "4i", 0.3782, 0, 0.7087], ["Ge", "4i", 0.0439, 0, 0.3761], ["Ge", "4i", 0.2912, 0, 0.9605]], "relaxed_in": "r²SCAN", "starting_structure": "a calculated one from the Alexandria database"}, "values": {"sites": {"Y1": {"Vzz_1e21_V_per_m2": -1.06, "asymmetry": 0.59}, "Y2": {"Vzz_1e21_V_per_m2": -2.07, "asymmetry": 0.54}, "Au": {"Vzz_1e21_V_per_m2": 20.8, "asymmetry": 0.11, "Vzz_axis": "at 81° to its shortest bond (to Ge)", "isotope": "197Au", "quadrupole_coupling_size_MHz": 275, "highest_NQR_line_MHz": 138}, "Ge1": {"Vzz_1e21_V_per_m2": 4.71, "asymmetry": 0.3, "isotope": "73Ge", "quadrupole_coupling_size_MHz": 22.3, "highest_NQR_line_MHz": 3.69}, "Ge2": {"Vzz_1e21_V_per_m2": 9.92, "asymmetry": 0.2, "isotope": "73Ge", "quadrupole_coupling_size_MHz": 47.0, "highest_NQR_line_MHz": 7.81}}}, "ground_state": {"method": "r²SCAN", "program": "dft", "energy_above_hull_meV_per_atom": 23, "magnetic_order": "none"}, "notes_on_the_results": {"notes": ["By Löwdin's projections in the DFT code, Au's d orbitals hold 9.55 electrons, and dxy + dx²−y² − (dxz + dyz)/2 − dz² is −0.09, with z along the axis of Vzz. These counts move charge from anions to cations, so they compare only between sites with like neighbours, and to about 0.03 electron. A positive imbalance makes Vzz more positive, but uneven p orbitals, which aren't counted, often outweigh it.", "The gradient at Au is less sure than the known error says. Those of linear gold(I) were 11 to 38% too small, and those of square-planar gold(III) up to 1.9 mm/s off, most of all where the measured one is near zero.", "At Y1, Y2, Ge1 and Ge2, a coarser mesh of k-points may change the gradient by up to a quarter, or by 0.04 × 10²¹ V/m² where it is small."]}, "run_times": {"this_property": ["r²SCAN single point with electric field gradients (9 atoms, 2,430 k-points): 61 s on 16 vCPUs (Intel Xeon).", "r²SCAN single point with electric field gradients on a coarser k-mesh as a check (9 atoms, 1,080 k-points): 2.4 min on 4 vCPUs (Intel Xeon).", "r²SCAN single point (9 atoms, 480 k-points): 14 s on 16 vCPUs (AMD EPYC).", "Together these used 30 vCPU-minutes."]}}